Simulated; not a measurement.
{"formula": "MgMoF6", "space_group": "R-3", "property": "magnetic ground state among collinear orders", "method": {"name": "r²SCAN+U (U = 2.7 eV on Mo)", "program": "dft", "known_error": "On oxides and halides with a U in our tests, it told rightly whether a magnet has a net moment or is an antiferromagnet in 158 of 184, missed measured ordered moments by 0.3 μB on average, and gave an order to 10 of 11 that really have none. Its competing phases and elements may have used one too. Put on one zero, their energies agreed within 0.13 meV per atom in nine of ten, but about one magnetic run in fifty ended in another state."}, "notes": ["The moments are spins alone, and a site's is that within a sphere whose radius is about 0.4 of its atom's shortest bond. That holds only a third to three quarters of a 4d or 5d ion's spin.", "The gap in r²SCAN+U may be too narrow, but a U on Mo or W can also open a gap in a crystal that is really a metal."], "caution": "Some of these results are doubtful; see the notes after them.", "structure": {"cell": {"a": 5.136, "c": 13.934}, "sites": [["Mg", "3a", 0, 0, 0], ["Mo", "3b", 0, 0, 0.5], ["F", "18f", 0.0039, 0.3882, 0.2507]], "relaxed_in": "r²SCAN+U (U = 2.7 eV on Mo)", "starting_structure": "a calculated one from the Materials Project"}, "values": {"magnetic_order": "ferromagnetic", "kind_of_order_is_decided_in_this_method": false, "net_moment_μB_per_formula_unit": 2.0, "magnetisation_T": 0.22, "site_moments_μB": {"Mo": 1.13}, "list_of_orders": [{"order": "parallel spins", "energy_meV_per_magnetic_atom": 0}, {"order": "spins opposed in 2/3 of the Mo–Mo pairs at 5.14 Å and 1/3 at 5.51 Å", "energy_meV_per_magnetic_atom": 0.2}, {"order": "spins opposed in 2/3 of the Mo–Mo pairs at 5.14 Å and 2/3 at 5.51 Å", "energy_meV_per_magnetic_atom": 0.4}, {"order": "spins opposed in none of the Mo–Mo pairs at 5.14 Å and all at 5.51 Å", "energy_meV_per_magnetic_atom": 0.4}]}, "ground_state": {"method": "r²SCAN+U", "program": "dft", "energy_above_hull_meV_per_atom": 0}, "notes_on_the_results": {"notes": ["By their coarse meshes of k-points, the list's energies can be several meV off.", "The lowest orders that were compared lie within 1 meV per magnetic atom of each other, so in this method the crystal would order only below about 10 K, if at all, unless other pairs of spins couple more strongly.", "The magnetic order is undecided, since the lowest states are too close to rank with confidence. One of them has opposed spins and no net moment, and the values are for another.", "This is the lowest state found from five collinear starts. The list's distances and energies, per Mo, are from rougher runs with fewer k-points, on the structure relaxed from parallel spins. With the full k-points, and relaxed only where that promised a gain, the best other state lies 0.2 meV per Mo higher. In the rougher runs, an opposed order at +0.4 meV per Mo has a gap in r²SCAN+U that is 0.06 eV wider than parallel spins'. The list leaves out the state without moments, which lies at +2167.", "The electrons with a U may settle in several states, and this is the lowest that a search found in this cell."]}}